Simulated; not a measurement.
{"material": "amorphous Sc₀.₈Hf₀.₂O₁.₃₇N₀.₁₅ on GaN", "family": "amorphous insulators on GaN and silicon carbide", "design": {"channel": "GaN", "host": "Sc", "guest": "Hf", "share": 0.2, "nitrogen": 0.1}, "what": "one cell of amorphous Sc₀.₈Hf₀.₂O₁.₃₇N₀.₁₅", "formula": "Hf8Sc32N6O55", "method": "Quenched from the melt with the learned potential PET-MAD, which also gave the vibrations, and relaxed with its cell in r²SCAN (our DFT code). The gap with vibrations is from one snapshot, so its difference from the gap at rest is noisy. A gap is at Γ. It passes over one filled level for every 20 anions, and up to as many empty ones that are spread over fewer than ten atoms. The optical permittivity is from r²SCAN in VASP.", "check_against_measurements": {"summary": "Barriers for holes were compared with 18 photoemission values from three groups, mostly of simple oxides on GaN. A change of insulator within one group's values was 0.63 eV off, against 1.03 eV for predicting no change, but among the metal oxides alone it was hardly better than predicting no change. Barriers for electrons failed the same check (1.6 eV off, no better than no change), and oxynitrides, the interface's own dipole and the other properties are unchecked.", "properties": {"barrier for holes": {"bar": "missed, with an error in a change of 0.63 eV, where 0.5 was allowed and predicting no change gives 1.03", "least_change_taken_as_resolved": "0.65 eV"}}, "failed": {"barrier for electrons": "an error in a change of 1.63 eV, against a bar of 0.50 and 1.60 for predicting no change"}}, "known_limit": "Against 12 measured cases on GaN and SiC, ten of this method's conduction edges were within about 0.8 eV, as often high as low. MgO's was about 3 eV too low, and that of an oxide of Al and Ti 1.5 eV too high. So a change in the barrier for electrons between insulators was no better than predicting none.", "caveats": ["By our own rule, a cell is partly crystallised if its cations' strongest Bragg peak is over half a perfect crystal's. Glassy ones have 0.15 to 0.4 of it, and some lie between.", "The hybrid's gaps of these glasses can miss those of real films by about 2 eV either way. Silica's is 9.9 eV against a measured 8.9 (Afanas'ev and Stesmans, 2000), and MgO's barriers on GaN are 2.3 eV for holes and 0.1 for electrons, against a measured 1.2 and 2.8 (Supardan and colleagues, 2019)."], "quench_ps": 14.1, "partly_crystallised": true, "gap_ev": {"r2scan": 3.491, "hse06": 4.492, "dielectric_dependent_pbe0": 5.051, "dielectric_dependent_pbe0_with_vibrations": 5.253}, "cations": {"Hf": {"anions_around": 6.0, "median_bond_angstrom": 2.088}, "Sc": {"anions_around": 5.844, "median_bond_angstrom": 2.12}}, "largest_force_left_ev_angstrom": 0.051, "structure_from_learned_potential": {"lattice_angstrom": [[10.902, 0.0, 0.0], [0.0, 10.902, 0.0], [0.0, 0.0, 10.902]], "sites_fractional": [["O", 0.9963, 0.529, 0.0412], ["O", 0.5388, 0.7453, 0.5666], ["Sc", 0.3558, 0.0978, 0.4608], ["O", 0.6491, 0.1672, 0.8838], ["Sc", 0.8004, 0.5765, 0.3768], ["Sc", 0.6167, 0.9862, 0.9615], ["N", 0.41, 0.1491, 0.7903], ["Sc", 0.3413, 0.1985, 0.9589], ["O", 0.9811, 0.1362, 0.1324], ["O", 0.4766, 0.4019, 0.3199], ["Sc", 0.7178, 0.8481, 0.5812], ["O", 0.8049, 0.6301, 0.9539], ["Sc", 0.5607, 0.5755, 0.6506], ["O", 0.5478, 0.8986, 0.2908], ["O", 0.6631, 0.3795, 0.1114], ["Hf", 0.5473, 0.5042, 0.1848], ["Sc", 0.8845, 0.5833, 0.7876], ["Sc", 0.6704, 0.7705, 0.2247], ["O", 0.4464, 0.4495, 0.5781], ["Sc", 0.438, 0.8338, 0.7077], ["O", 0.3234, 0.8131, 0.1392], ["Sc", 0.4525, 0.7755, 0.4022], ["Sc", 0.4019, 0.9888, 0.1953], ["Hf", 0.0799, 0.4518, 0.1917], ["O", 0.249, 0.6376, 0.9371], ["O", 0.1039, 0.9256, 0.7169], ["O", 0.5111, 0.6809, 0.8086], ["O", 0.0493, 0.6308, 0.7277], ["O", 0.7214, 0.5888, 0.1963], ["N", 0.9308, 0.266, 0.4979], ["Sc", 0.8142, 0.245, 0.8307], ["N", 0.6913, 0.0721, 0.1328], ["O", 0.4698, 0.1327, 0.3111], ["Hf", 0.9244, 0.9249, 0.7966], ["N", 0.7662, 0.7617, 0.4062], ["O", 0.2967, 0.6638, 0.3962], ["O", 0.0752, 0.6447, 0.2197], ["O", 0.0842, 0.2789, 0.3005], ["O", 0.3262, 0.8603, 0.8564], ["N", 0.8687, 0.0418, 0.3395], ["Sc", 0.9196, 0.8598, 0.3497], ["Sc", 0.5673, 0.3203, 0.4551], ["Sc", 0.0973, 0.6208, 0.5553], ["Hf", 0.1959, 0.7707, 0.2755], ["O", 0.8722, 0.312, 0.987], ["O", 0.8695, 0.9623, 0.6205], ["O", 0.4268, 0.3201, 0.0837], ["Sc", 0.0401, 0.2157, 0.9812], ["O", 0.1833, 0.1186, 0.9189], ["Sc", 0.1839, 0.8941, 0.5452], ["Sc", 0.3288, 0.2811, 0.2387], ["O", 0.8497, 0.8175, 0.1713], ["O", 0.0746, 0.7824, 0.4434], ["O", 0.4808, 0.1989, 0.5663], ["O", 0.2016, 0.2114, 0.6542], ["O", 0.5259, 0.6564, 0.2902], ["O", 0.2595, 0.4624, 0.241], ["O", 0.9087, 0.394, 0.7521], ["Sc", 0.5975, 0.2196, 0.0647], ["Hf", 0.399, 0.7411, 0.9836], ["O", 0.7084, 0.2296, 0.379], ["O", 0.6499, 0.0162, 0.5243], ["O", 0.021, 0.8077, 0.9178], ["Hf", 0.8287, 0.3965, 0.5887], ["O", 0.451, 0.571, 0.0476], ["O", 0.33, 0.3733, 0.8519], ["Sc", 0.2434, 0.0558, 0.7594], ["O", 0.9329, 0.1078, 0.8475], ["Hf", 0.1193, 0.2689, 0.4954], ["Sc", 0.8851, 0.2451, 0.3027], ["O", 0.3469, 0.9732, 0.6077], ["Sc", 0.8207, 0.1086, 0.5232], ["O", 0.1613, 0.3447, 0.0551], ["O", 0.4616, 0.0699, 0.0378], ["O", 0.8981, 0.4311, 0.2499], ["Sc", 0.3267, 0.4825, 0.4222], ["O", 0.3103, 0.9091, 0.3695], ["N", 0.5959, 0.9272, 0.7681], ["Sc", 0.2996, 0.468, 0.9951], ["O", 0.3015, 0.2783, 0.4257], ["Sc", 0.1033, 0.0782, 0.2651], ["O", 0.0738, 0.9009, 0.2249], ["O", 0.9219, 0.5438, 0.5163], ["O", 0.2476, 0.7401, 0.6343], ["O", 0.1683, 0.4544, 0.5173], ["O", 0.7234, 0.2336, 0.6537], ["Sc", 0.8567, 0.9989, 0.1133], ["Sc", 0.6533, 0.057, 0.322], ["Sc", 0.6817, 0.7524, 0.8716], ["Sc", 0.3584, 0.3039, 0.6866], ["O", 0.7195, 0.5295, 0.7123], ["Hf", 0.5737, 0.1064, 0.7063], ["O", 0.7946, 0.9168, 0.9415], ["O", 0.6867, 0.4669, 0.4769], ["O", 0.5763, 0.8085, 0.0277], ["O", 0.8129, 0.7659, 0.7386], ["Sc", 0.1676, 0.7506, 0.8072], ["Sc", 0.9636, 0.7108, 0.0607], ["O", 0.1547, 0.0784, 0.4514], ["Sc", 0.8204, 0.4695, 0.0717], ["O", 0.262, 0.1146, 0.1856]]}, "structure_after_r2scan": {"lattice_angstrom": [[10.955, 0.031, 0.075], [0.031, 10.85, 0.154], [0.075, 0.154, 10.859]], "sites_fractional": [["O", 0.9957, 0.5283, 0.0399], ["O", 0.5391, 0.7439, 0.568], ["Sc", 0.3571, 0.0996, 0.4628], ["O", 0.6479, 0.167, 0.8814], ["Sc", 0.8071, 0.5795, 0.374], ["Sc", 0.6166, 0.9852, 0.9642], ["N", 0.4082, 0.1464, 0.792], ["Sc", 0.3398, 0.1956, 0.9614], ["O", 0.9811, 0.1444, 0.1311], ["O", 0.4794, 0.3989, 0.3209], ["Sc", 0.7168, 0.8471, 0.5813], ["O", 0.8037, 0.6276, 0.9532], ["Sc", 0.5578, 0.5743, 0.657], ["O", 0.5459, 0.8983, 0.2938], ["O", 0.6627, 0.379, 0.1167], ["Hf", 0.5513, 0.5084, 0.1883], ["Sc", 0.883, 0.5823, 0.7861], ["Sc", 0.6702, 0.7744, 0.2256], ["O", 0.4486, 0.4494, 0.5774], ["Sc", 0.4386, 0.8339, 0.7078], ["O", 0.3223, 0.8139, 0.1401], ["Sc", 0.4483, 0.7726, 0.4054], ["Sc", 0.3994, 0.9867, 0.198], ["Hf", 0.0815, 0.4526, 0.1907], ["O", 0.2513, 0.6377, 0.9404], ["O", 0.1031, 0.9246, 0.7167], ["O", 0.5103, 0.6806, 0.8125], ["O", 0.0494, 0.6304, 0.7271], ["O", 0.7234, 0.5931, 0.1954], ["N", 0.9301, 0.2649, 0.496], ["Sc", 0.8135, 0.243, 0.8285], ["N", 0.6937, 0.0716, 0.1312], ["O", 0.4675, 0.1307, 0.3089], ["Hf", 0.9236, 0.9238, 0.7958], ["N", 0.7662, 0.7636, 0.4064], ["O", 0.2917, 0.6597, 0.3976], ["O", 0.0714, 0.6458, 0.2201], ["O", 0.0851, 0.2801, 0.3009], ["O", 0.3232, 0.8621, 0.8551], ["N", 0.8703, 0.0442, 0.3396], ["Sc", 0.9202, 0.862, 0.3489], ["Sc", 0.5742, 0.3251, 0.4608], ["Sc", 0.1019, 0.6195, 0.5543], ["Hf", 0.1927, 0.7709, 0.2757], ["O", 0.8655, 0.3122, 0.983], ["O", 0.8675, 0.963, 0.6211], ["O", 0.4277, 0.3182, 0.0796], ["Sc", 0.0404, 0.2236, 0.9761], ["O", 0.1816, 0.1203, 0.9207], ["Sc", 0.1835, 0.8966, 0.5446], ["Sc", 0.3339, 0.2794, 0.2385], ["O", 0.8509, 0.8219, 0.1715], ["O", 0.0754, 0.7844, 0.4445], ["O", 0.4794, 0.1994, 0.5656], ["O", 0.2009, 0.2055, 0.6548], ["O", 0.5262, 0.6566, 0.2946], ["O", 0.262, 0.4616, 0.2364], ["O", 0.9112, 0.3922, 0.7497], ["Sc", 0.5985, 0.2212, 0.062], ["Hf", 0.3976, 0.7421, 0.9856], ["O", 0.7066, 0.2299, 0.3757], ["O", 0.6495, 0.016, 0.5226], ["O", 0.0198, 0.8049, 0.9169], ["Hf", 0.8327, 0.3977, 0.5869], ["O", 0.4533, 0.5718, 0.0505], ["O", 0.3303, 0.3724, 0.8507], ["Sc", 0.2439, 0.0494, 0.7655], ["O", 0.9322, 0.1047, 0.853], ["Hf", 0.1179, 0.2665, 0.4965], ["Sc", 0.8844, 0.245, 0.3007], ["O", 0.3468, 0.9728, 0.6079], ["Sc", 0.8181, 0.1093, 0.5213], ["O", 0.1608, 0.3474, 0.0524], ["O", 0.4645, 0.0687, 0.0404], ["O", 0.8987, 0.4318, 0.2483], ["Sc", 0.3277, 0.4786, 0.4206], ["O", 0.3078, 0.9062, 0.3697], ["N", 0.5945, 0.9259, 0.7691], ["Sc", 0.3058, 0.4655, 0.9959], ["O", 0.3, 0.2779, 0.4249], ["Sc", 0.1036, 0.0829, 0.263], ["O", 0.0746, 0.9055, 0.2252], ["O", 0.9279, 0.5452, 0.513], ["O", 0.2501, 0.7402, 0.6343], ["O", 0.1712, 0.4499, 0.5212], ["O", 0.7218, 0.2375, 0.6499], ["Sc", 0.8599, 0.0037, 0.1063], ["Sc", 0.6502, 0.058, 0.3228], ["Sc", 0.6797, 0.7519, 0.8733], ["Sc", 0.3532, 0.3032, 0.6858], ["O", 0.719, 0.5283, 0.7113], ["Hf", 0.5724, 0.1075, 0.7076], ["O", 0.7926, 0.9135, 0.9404], ["O", 0.693, 0.4693, 0.4738], ["O", 0.5751, 0.8072, 0.0307], ["O", 0.812, 0.7641, 0.7388], ["Sc", 0.1672, 0.7471, 0.8071], ["Sc", 0.957, 0.7093, 0.0604], ["O", 0.1557, 0.0784, 0.4502], ["Sc", 0.8199, 0.4676, 0.0727], ["O", 0.2635, 0.1172, 0.1822]]}, "run_times": ["r²SCAN and HSE06 on the channel's crystal in our DFT code (4 atoms): 11 s on 16 vCPUs (Intel Xeon).", "melt, quench and vibrations of the glass with PET-MAD, 6 runs (101 atoms): 1,634 to 2,618 s each on 4 vCPUs (AMD EPYC).", "r²SCAN relaxation of the glass in our DFT code, 6 runs (101 atoms): 165 to 549 s each on 16 vCPUs (Intel Xeon).", "levels of the glass in our DFT code, once with HSE06 and twice with dielectric-dependent PBE0, 6 runs (101 atoms): 316 to 961 s each on 16 vCPUs (Intel Xeon).", "melt and quench of the insulator on the channel with PET-MAD, 10 runs (290 atoms): 712 to 1,581 s each on 16 vCPUs (AMD EPYC, Intel Xeon).", "r²SCAN relaxation of the stack in our DFT code, 10 runs (380 atoms): 387 to 1,246 s each on 16 vCPUs (Intel Xeon)."]}